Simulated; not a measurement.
{"formula": "LaYCu2O2Se2", "space_group": "P4mm", "property": "relaxed structure and formation energy", "method": {"name": "r²SCAN", "program": "dft", "known_error": "On compounds other than oxides and halides in our tests, it missed measured formation enthalpies by 0.06 eV per atom and volumes by 1.6% on average. Its competing phases and elements may have used any of our builds. Put on one zero, their energies agreed within 0.13 meV per atom in nine of ten, but about one magnetic run in fifty ended in another state."}, "notes": ["A learned potential took the relaxation's first steps, and DFT finished it. No distortion of lower symmetry was looked for, except any that an order of spins or orbitals brings, so the crystal may be unstable against one.", "The hull is built from a list of measured and predicted phases of these elements, in the same method. Most of those were relaxed by a learned potential and then loosely by DFT, which in a few left the potential's cell as it was.", "In our tests the cohesive energies of 22 transition metals missed by 0.4 eV per atom on average, and a compound carries its elements' errors in proportion.", "A label such as Se1 counts that element's sites, in the structure's order.", "Our list of phases has no other structure of this formula, so none was compared.", "r²SCAN binds monovalent Cu in oxides too weakly against divalent Cu and the metal, by about 0.1 eV for each Cu atom in our test against measurement. So it makes Cu₂O unstable against CuO and Cu, though the real one is stable.", "r²SCAN puts Cu's and Ag's filled d levels too high, so such a compound's gap is typically 0.6 to 1.1 eV too narrow, and can close."], "values": {"formation_energy_eV_per_atom": -2.192, "energy_above_hull_meV_per_atom": 19, "cohesive_energy_eV_per_atom": 5.51, "band_gap_eV": 1.72, "gap_is_direct": true, "least_direct_gap_eV": 1.72, "density_g_per_cm3": 6.55, "volume_Å3_per_atom": 17.26, "magnetic_order": "none", "dimensions_of_bonding": 3, "is_polar": true, "nearest_neighbours_Å": {"Y–O": 2.25, "La–O": 2.37, "Cu–Se": 2.49}, "neighbours": {"La": "4 O at 2.37 Å and 4 Se at 3.27 Å [LaO₄Se₄ square antiprism; 1 more Se at 4.05 Å]", "Y": "4 O at 2.25 Å and 4 Se at 3.28 Å", "Cu": "4 Se (2 at 2.49 and 2 at 2.51 Å) and 4 Cu at 2.80 Å [CuSe₄ tetrahedron, angles 104 to 112°]", "O": "2 Y at 2.25 Å and 2 La at 2.37 Å", "Se1": "4 Cu at 2.49 Å and 4 Y at 3.28 Å", "Se2": "4 Cu at 2.51 Å and 4 La at 3.27 Å"}, "shortest_distances_of_other_pairs_Å": {"La–Y": 3.66, "Y–Cu": 3.77, "La–Cu": 3.78, "La–La": 3.97, "Y–Y": 3.97}, "lowest_mixture_of_other_formulas": [{"formula": "LaCuOSe", "space_group": "P4/nmm", "share_of_atoms": 0.5, "formation_energy_eV_per_atom": -2.223, "structure_is_from": "the Materials Project"}, {"formula": "Y2O2Se", "space_group": "P-3m1", "share_of_atoms": 0.312, "formation_energy_eV_per_atom": -3.421, "structure_is_from": "the Materials Project"}, {"formula": "Cu3Se2", "space_group": "P-42_1m", "share_of_atoms": 0.156, "formation_energy_eV_per_atom": -0.191, "structure_is_from": "the Materials Project"}, {"formula": "Cu", "share_of_atoms": 0.031}], "energy_above_that_mixture_meV_per_atom": 19}, "structure": {"cell": {"a": 3.966, "c": 8.777}, "sites": [["La", "1a", 0, 0, 0], ["Y", "1b", 0.5, 0.5, 0.2681], ["Cu", "2c", 0.5, 0, 0.6329], ["O", "2c", 0.5, 0, 0.1476], ["Se", "1a", 0, 0, 0.461], ["Se", "1b", 0.5, 0.5, 0.8084]], "relaxed_in": "r²SCAN", "before_relaxation": {"source": "a calculated one from the Open Quantum Materials Database", "space_group": "P4mm", "cell": {"a": 3.963, "c": 8.779}, "sites": [["La", "1a", 0, 0, 0], ["Y", "1b", 0.5, 0.5, 0.2696], ["Cu", "2c", 0.5, 0, 0.634], ["O", "2c", 0.5, 0, 0.1464], ["Se", "1a", 0, 0, 0.4592], ["Se", "1b", 0.5, 0.5, 0.8102]]}}, "notes_on_the_results": {"notes": ["Through its 4 O and 4 Se, La shares faces with 4 La, edges with 4 Y and 4 Cu, and corners with 4 La and 8 Cu. Through its 4 O and 4 Se, Y shares faces with 4 Y, edges with 4 La and 4 Cu, and corners with 4 Y and 8 Cu. Through its 4 Se, Cu shares edges with 2 La, 2 Y and 4 Cu, and corners with 4 La, 4 Y and 4 Cu (Cu–Se–Cu 104 to 105°).", "The formation energy is relative to double hcp La, hcp Y (ferromagnetic in r²SCAN, unlike the real metal; the moments lower that metal by about 40 meV per Y atom), fcc Cu, O₂ molecules and trigonal Se.", "No moments survive from a start with parallel spins.", "The band gap is direct, at Γ."]}, "run_times": {"relaxation_and_ground_state": ["The learned potential PET-MAD, first guess at the structure, which DFT may not use (8 atoms): 20 s on 4 vCPUs (AMD EPYC).", "r²SCAN single point, 2 runs (8 atoms): 13 s (64 k-points, spin-polarised) and 17 s (294 k-points) on 4 vCPUs (AMD EPYC).", "r²SCAN relaxation (8 atoms, 64 k-points, 5 steps): 13 s on 4 vCPUs (AMD EPYC).", "r²SCAN single point with band energies, 2 runs (8 atoms, 64 k-points): 9 s (bands at 3 k-points) and 14 s (bands at 63 k-points) on 4 vCPUs (AMD EPYC).", "Together these used 5.7 vCPU-minutes."]}}